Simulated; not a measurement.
{"formula": "ScPd3", "space_group": "Pm-3m", "property": "Raman spectrum", "method": {"name": "harmonic modes at Γ, from force constants by perturbation theory in r²SCAN", "program": "The DFT code, with our own scripts for the modes and their symmetries", "known_error": "In our tests on 8 metals, half of 23 measured Raman lines were met within 2.1%, but three were 13 to 15% off."}, "notes": ["The k-points can move a metal's low modes far: in our tests a denser mesh raised one by half in one metal, and made a large imaginary one real in another."], "structure": {"cell": {"a": 3.974}, "sites": [["Sc", "1a", 0, 0, 0], ["Pd", "3c", 0, 0.5, 0.5]], "relaxed_in": "r²SCAN", "starting_structure": "a measured one from the Crystallography Open Database"}, "values": {"lines_allowed_by_symmetry": 0, "strongest_line_cm-1": null, "strongest_line_percent_of_area": null, "strongest_line_efficiency_1e-9_per_cm_per_sr": 0, "total_efficiency_1e-9_per_cm_per_sr": 0, "lines": [], "optical_modes_by_where_symmetry_allows_them": {"infrared": "2T1u", "neither Raman nor infrared": "T2u"}}, "ground_state": {"method": "r²SCAN", "program": "dft", "energy_above_hull_meV_per_atom": 0, "magnetic_order": "none"}, "notes_on_the_results": {"notes": ["There is no first-order Raman line. Weaker scattering by pairs of phonons isn't calculated.", "A separate calculation of its harmonic spectrum, by frozen waves, found no imaginary mode at its own wavevectors."]}, "run_times": {"this_property": ["r²SCAN DFPT Γ-point phonons with their ground state (4 atoms, 3,456 k-points): 2.8 min on 16 vCPUs (AMD EPYC)."]}}